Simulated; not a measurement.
{"formula": "Sc3IrAu2", "space_group": "P4/mmm", "property": "plasma frequency and Fermi velocity", "method": {"name": "r²SCAN", "program": "The DFT code and BoltzTraP2 26.3.1", "known_error": "In our tests on 28 metals, its plasma frequencies missed the measured ones by 13% in the median and were mostly too high, most of all in the magnets Fe and FeSn, at 1.7 and 2.6 times the measured."}, "notes": ["BoltzTraP2 interpolated the bands from 459 irreducible k-points. The sums over the Fermi surface are at 300 K, without spin–orbit coupling. The plasma frequency is Drude's, unscreened. All electrons are taken to have one mean free path λ, which isn't calculated. Correlations that make electrons heavier are left out."], "values": {"plasma_frequency_eV": 5.05, "rms_fermi_velocity_1e5_m_per_s": 5.4, "resistivity_times_mean_free_path_1e-16_ohm_m2": 11.2, "lowest_plasma_frequency_eV": 3.9, "highest_plasma_frequency_eV": 5.54, "resistivity_times_mean_free_path_along_best_axis_1e-16_ohm_m2": 9.63, "resistivity_times_mean_free_path_along_worst_axis_1e-16_ohm_m2": 16.8}, "structure": {"cell": {"a": 3.281, "c": 10.257}, "sites": [["Sc", "1a", 0, 0, 0], ["Sc", "2g", 0, 0, 0.3453], ["Ir", "1d", 0.5, 0.5, 0.5], ["Au", "2h", 0.5, 0.5, 0.1736]], "relaxed_in": "r²SCAN", "starting_structure": "a calculated one from the Alexandria database"}, "ground_state": {"method": "r²SCAN", "program": "dft", "energy_above_hull_meV_per_atom": 15, "magnetic_order": "none"}, "notes_on_the_results": {"notes": ["The plasma frequency is 5.54 eV in the ab plane and 3.90 along c, with a root mean square of 5.05. On their own k-mesh, these sums have 0.62 states per eV and atom at the Fermi level.", "The resistivity times λ is 9.63 × 10⁻¹⁶ Ω m² in the ab plane and 16.8 along c, with a harmonic mean of 11.2."]}, "run_times": {"this_property": ["r²SCAN single point with band energies, 4 runs (6 atoms, 392 k-points): from 13 s (bands at 84 k-points) to 29 s (bands at 320 k-points) on 4 vCPUs (AMD EPYC), summing to 86 s.", "r²SCAN single point with band energies (6 atoms, 392 k-points, bands at 459 k-points): 10 s on 16 vCPUs (AMD EPYC).", "BoltzTraP2, band interpolation and Boltzmann transport, 3 runs (6 atoms, 6 bands): from 11 s (459 irreducible k-points) to 12 s (180 irreducible k-points) on 4 vCPUs (Intel Xeon), summing to 35 s.", "Together these used 11 vCPU-minutes."]}}